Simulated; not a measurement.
{"formula": "ScP3O9", "space_group": "Cc", "property": "spontaneous polarisation and its reversal", "method": {"name": "r²SCAN, by the Berry phase along a path from a relaxed non-polar structure, at 0 K", "program": "The DFT code, with our own scripts for that structure, the path, the branch and the barrier", "known_error": "In our tests on 22 ferroelectric phases, the polarisation at 0 K was typically 28% from the one measured at finite temperature and usually too high, by half or more in all five with barriers under 5 meV per atom. At worst it was 6.6 times the measured one in SrBi₂Ta₂O₉ and 3.5 times in Sn₂P₂S₆, or 1.9 and 2.3 times other published values, which we took up only after seeing those misses. No measurement tests the barrier or the field."}, "notes": ["The polarisation is the change from the reference, a non-polar structure halfway to the reversed crystal, on the one branch that the Berry phase follows over 7 points of a path from there to the crystal, which are interpolated and not relaxed. It is the charge that this route carries, and one that moves other atoms, or turns whole molecules, can give another size or the opposite sign.", "The components add as vectors along the cell's oblique axes, and so aren't projections.", "The reference was relaxed with its symmetry held, and is given with its own axes, origin and order of sites.", "The reference is the top of the path. Another route could be easier.", "The ideal field comes from the path's steepest slope of the energy against the polarisation, with the whole crystal turning over at once. Real crystals switch at far lower fields, by moving the walls between domains, if they don't break down first.", "Of four far references that were found, DFT was given only the two that a learned potential, PET-OMat, chose after relaxing each itself. No value here is the potential's.", "The remaining notes are on the crystal's structure and ground state.", "The gap in r²SCAN is typically 20 to 30% too narrow, by our tests."], "caution": "Some of these results are doubtful; see the notes after them.", "structure": {"cell": {"a": 13.619, "b": 6.569, "c": 9.718, "beta": 127.13}, "sites": [["Sc", "4a", 0, 0.2358, 0], ["P", "4a", 0.1439, 0.1044, 0.829], ["P", "4a", 0.2417, 0.4329, 0.7285], ["P", "4a", 0.3543, 0.0851, 0.6691], ["O", "4a", 0.0397, 0.1228, 0.8393], ["O", "4a", 0.1285, 0.0444, 0.2018], ["O", "4a", 0.1536, 0.4182, 0.0952], ["O", "4a", 0.1709, 0.323, 0.7908], ["O", "4a", 0.2599, 0.2615, 0.6295], ["O", "4a", 0.2692, 0.067, 0.0145], ["O", "4a", 0.3621, 0.4905, 0.3824], ["O", "4a", 0.3974, 0.0217, 0.3318], ["O", "4a", 0.4488, 0.1678, 0.653]], "relaxed_in": "r²SCAN", "starting_structure": "a calculated one from the Materials Cloud three-dimensional crystals database, as copied in the data set Massive Atomic Diversity"}, "values": {"spontaneous_polarisation_μC_per_cm2": 1.2, "switching_barrier_upper_bound_meV_per_atom": 5.6, "polar_well_depth_upper_bound_meV_per_atom": 5.6, "ideal_switching_field_upper_bound_MV_per_cm": 89.7, "its_components_along_the_axes_μC_per_cm2": {"a": -1.0, "c": 0.2}, "quanta_between_branches_μC_per_cm2": {"a": 63.0, "c": 44.9}, "shifts_along_the_polarisation_Å": {"Sc": 0.02, "P1": 0.03, "P2": -0.02, "P3": 0.02, "O1": 0.06, "O2": -0.01, "O3": -0.2, "O4": 0.2, "O5": 0.21, "O6": -0.14, "O7": -0.13, "O8": -0.06, "O9": 0.08}, "reference_band_gap_eV": 5.76, "reference_energy_above_the_crystal_meV_per_atom": 5.6, "reference_structure": {"space_group": "C2/c", "cell": {"a": 13.684, "b": 6.679, "c": 9.685, "beta": 126.38}, "sites": [["Sc", "4c", 0.25, 0.25, 0], ["P", "4e", 0, 0.4407, 0.25], ["P", "8f", 0.1064, 0.0979, 0.1729], ["O", "4a", 0, 0, 0], ["O", "8f", 0.0417, 0.3001, 0.1629], ["O", "8f", 0.1056, 0.4443, 0.8915], ["O", "8f", 0.1361, 0.0253, 0.8214], ["O", "8f", 0.2079, 0.1473, 0.1623]]}}, "ground_state": {"method": "r²SCAN", "program": "dft", "energy_above_hull_meV_per_atom": 8, "magnetic_order": "none"}, "notes_on_the_results": {"notes": ["The shifts of the crystal's sites run from the reference to the crystal, and are measured from the mean of the O atoms. The largest shift in any direction is 0.50 Å, of O.", "The path has a gap at every point that was calculated.", "The search went on to far references, which take a large shear, or a shift of over 1.2 Å for some atom or 0.56 Å as a root mean square. Their paths' values are printed only for comparison, since a real crystal may well not switch by so long a route.", "A far one, in space group C2/c, lies 309 meV per atom above the crystal. Its unrelaxed path's barrier is 338 meV per atom, and it carries 36.0 μC/cm².", "A far one, in space group C2/c, lies 319 meV per atom above the crystal. Its unrelaxed path's barrier is 346 meV per atom, and it carries 36.1 μC/cm².", "The remaining notes are on the crystal's structure and ground state.", "The crystal lies 8 meV per atom above another structure of this formula, one from the Materials Project in space group I-43d."]}, "run_times": {"this_property": ["r²SCAN relaxation, 5 runs (26 atoms, 36 k-points): from 5 s (2 steps) to 18 s (14 steps) on 16 vCPUs (AMD EPYC), summing to 56 s.", "r²SCAN single point, 3 runs (26 atoms): from 10 s (108 k-points) to 13 s (144 k-points) on 16 vCPUs (AMD EPYC), summing to 33 s.", "r²SCAN single point with band energies, 6 runs (26 atoms): from 7 s (30 k-points, bands at 14 k-points) to 12 s (30 k-points, bands at 62 k-points) on 16 vCPUs (AMD EPYC), summing to 54 s.", "r²SCAN single point with band energies (26 atoms, 36 k-points, bands at 15 k-points): 16 s on 4 vCPUs (AMD EPYC).", "r²SCAN single point with Berry-phase polarisation, 10 runs (26 atoms, 4×4×4 k-mesh): 30 to 47 s each on 16 vCPUs (AMD EPYC), summing to 5.8 min.", "r²SCAN single point with Berry-phase polarisation, 16 runs (26 atoms, 4×4×4 k-mesh): 48 s to 2.2 min each on 4 vCPUs (AMD EPYC), summing to 20 min.", "The learned potential PET-OMat, screening of polarisation-switching paths (26 atoms, 4 paths): 21 s on 4 vCPUs (Intel Xeon).", "Together these used 3.6 vCPU-hours."]}}